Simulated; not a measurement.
{"formula": "Tl3UNp3S8", "space_group": "R-3m", "property": "Mössbauer parameters", "of": {"nucleus": "237Np"}, "method": {"name": "r²SCAN+rVV10", "program": "dft", "known_error": "In our tests its isomer shifts missed 6 measured ones by 6 mm/s on average, of a range of 92."}, "notes": ["The parameters are for atoms at rest. They are calculated with harder PAW data than usual. Velocities are for the γ ray of 59.54 keV. The coupling is eQVzz, for the ground level's tabulated quadrupole moment Q of +3886 mb (Stone, IAEA, INDC(NDS)-0833, 2021).", "The isomer shift is against NpAl₂, from the density at the nucleus by a straight line that is fitted to the measured shifts of 6 sites. So few sites, of which only one is in a metal, make the known error itself unsure. The one of Np(VI) was missed by 16 mm/s when it was left out of the fit. We haven't compared this nucleus's calculated couplings with measured ones.", "Spin–orbit coupling is left out, which can move the gradients at and beside Tl, U and Np. In our tests it moved some heavy elements' by next to nothing, and Bi's in Bi₂Se₃ by over half.", "The gradients are those of the magnetic state, whose order, uneven filling of the orbitals or slight distortion can give a site a gradient or an asymmetry that the structure's symmetry forbids.", "The remaining notes are on the crystal's structure and ground state.", "A partly filled 5f shell has several states in r²SCAN, and a calculation can end in one that is up to 0.1 eV per atom above the lowest, with another gap and another ranking of the magnetic orders.", "The ground state's moments on uranium and neptunium are the spins alone, without the orbital moments that spin–orbit coupling brings. The real moments on uranium and neptunium, and their order, may be quite different, or they may vanish.", "r²SCAN puts the filled 5f levels of uranium and neptunium too high and the empty ones too low, which can close a gap, and then makes its magnetic order unreliable.", "r²SCAN+rVV10 can give a metal moments that are too large, or that the real one lacks, and can choose the wrong order."], "caution": "The crystal's structure or ground state is in some doubt; see the notes after the results.", "structure": {"cell": {"a": 8.168, "c": 22.215}, "sites": [["Tl", "9d", 0.5, 0, 0.5], ["U", "3a", 0, 0, 0], ["Np", "9e", 0.5, 0, 0], ["S", "6c", 0, 0, 0.2659], ["S", "18h", 0.1631, 0.8369, 0.066]], "relaxed_in": "r²SCAN+rVV10", "starting_structure": "a calculated one from the Alexandria database"}, "values": {"sites": {"Np": {"isomer_shift_mm_per_s": 19, "quadrupole_coupling_mm_per_s": null}}}, "ground_state": {"method": "r²SCAN+rVV10", "program": "dft", "energy_above_hull_meV_per_atom": 51, "magnetic_order": "ferromagnetic", "kind_of_order_is_decided_in_this_method": false}, "notes_on_the_results": {"notes": ["At Np the calculation gives a quadrupole coupling eQVzz of +34.84 mm/s, from Vzz = +17.8 along c and η = 0.15 (a coarser mesh of k-points changes it by 8.31 mm/s), with Vzz in 10²¹ V/m².", "No quadrupole coupling is given as a value, since the f shell may be partly filled, and this calculation can't be relied on for which of its orbitals are filled.", "No hyperfine field is given, since at Np it usually comes mostly from the 5f electrons' orbital moment, which needs spin–orbit coupling.", "The remaining notes are on the crystal's structure and ground state.", "The magnetic order is undecided, since the runs disagree on how the lowest states rank.", "Spin–orbit coupling takes the ground state's density of states at the Fermi level from 0.22 to 0.27 per eV per atom."]}, "run_times": {"this_property": ["r²SCAN+rVV10 single point with electric field gradients, with its SCF unconverged, 3 runs (15 atoms, spin-polarised, 800 eV cutoff): from 14 min (6×6×6 k-mesh) to 52 min (448 k-points) on 16 vCPUs (Intel Xeon), summing to 1.9 h.", "r²SCAN+rVV10 single point with electric field gradients (15 atoms, 448 k-points, spin-polarised, 800 eV cutoff): 23 min on 32 vCPUs (Intel Xeon).", "r²SCAN+rVV10 single point with electric field gradients (15 atoms, 6×6×6 k-mesh, spin-polarised, 800 eV cutoff): 9.4 min on 16 vCPUs (Intel Xeon).", "Together these used 46 vCPU-hours."]}}